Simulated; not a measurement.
{"formula": "CaFe4Sb12", "space_group": "Im-3", "property": "formation and cohesive energy", "units": {"formation energy": "eV per atom", "cohesive energy": "eV per atom"}, "notes": ["These energies are for 0 K, without zero-point motion, and without spin–orbit coupling unless their method names it.", "The starting structure is a calculated one from the Materials Project, with 17 atoms in the primitive cell.", "Each ground state has the lowest of a few collinear magnetic orders, which needn't be the real crystal's.", "A method without structure_from relaxed the crystal itself. Its time sums all of its runs on this crystal, with any search of magnetic orders. A method with structure_from starts from that ground state, whose runs its time leaves out, and so does one with relaxed_again_from, which then relaxes the crystal by its own method. Runs on elements and free atoms, which many crystals share, are mostly left out too. Machines differ, so like runs' times can differ severalfold. K-points are counted before symmetry."], "calculated": {"the local density approximation": [{"method": "LDA", "program": "our DFT code", "notes": ["Its PAW files were made for PBE, and in tests two programs' LDA formation energies typically differed by 0.01 eV per atom, and by 0.02 in oxides."], "values": {"formation energy": -0.212}, "magnetic_order": "ferromagnetic", "vCPU_hours": 2.3, "longest_run": "Our DFT code, LDA single point (17 atoms, 5×5×5 k-mesh, spin-polarised, light settings): 3.0 min on 16 vCPUs (AMD EPYC)"}], "GGAs": [{"method": "AM05", "program": "VASP 6.6.1", "values": {"formation energy": -0.195}, "magnetic_order": "ferromagnetic", "notes_on_the_results": {"notes": ["Its formation energy is from fcc Ca (space group Fm-3m), hcp Fe (space group P6_3/mmc, antiferromagnetic in AM05, unlike the real metal; AM05 puts this form 46 meV per atom lower than bcc Fe) and rhombohedral Sb (space group R-3m)."]}}, {"method": "BLYP", "program": "our DFT code", "values": {"formation energy": -0.014}, "magnetic_order": "antiferromagnetic, undecided", "vCPU_hours": 3.4, "longest_run": "Our DFT code, BLYP single point (17 atoms, 5×5×5 k-mesh, spin-polarised, light settings): 3.7 min on 16 vCPUs (Intel Xeon)"}, {"method": "PBE", "program": "our DFT code", "values": {"formation energy": -0.146}, "magnetic_order": "ferromagnetic", "vCPU_hours": 2.5, "longest_run": "Our DFT code, PBE single point (34 atoms, 64 k-points, spin-polarised, light settings): 92 s on 16 vCPUs (AMD EPYC)"}, {"method": "PBEsol", "program": "our DFT code", "values": {"formation energy": -0.203}, "magnetic_order": "ferromagnetic", "vCPU_hours": 2.1, "longest_run": "Our DFT code, PBEsol single point (34 atoms, 64 k-points, spin-polarised, light settings): 1.7 min on 16 vCPUs (AMD EPYC)", "notes_on_the_results": {"notes": ["Its formation energy is from fcc Ca (space group Fm-3m), hcp Fe (space group P6_3/mmc, antiferromagnetic in PBEsol, unlike the real metal; PBEsol puts this form 37 meV per atom lower than bcc Fe) and rhombohedral Sb (space group R-3m)."]}}, {"method": "revPBE", "program": "our DFT code", "values": {"formation energy": -0.119}, "magnetic_order": "ferromagnetic", "vCPU_hours": 1.9, "longest_run": "Our DFT code, revPBE single point (34 atoms, 108 k-points, spin-polarised): 77 s on 16 vCPUs (AMD EPYC)"}, {"method": "RPBE", "program": "our DFT code", "values": {"formation energy": -0.11}, "magnetic_order": "ferromagnetic", "vCPU_hours": 1.7, "longest_run": "Our DFT code, RPBE relaxation (34 atoms, 54 k-points, spin-polarised, 7 steps): 49 s on 16 vCPUs (Intel Xeon)"}], "GGAs with dispersion forces": [{"method": "BEEF-vdW", "program": "VASP 6.6.1", "values": {"formation energy": -0.072}, "magnetic_order": "ferromagnetic, undecided"}, {"method": "optB88-vdW", "program": "VASP 6.6.1", "values": {"formation energy": -0.14}, "magnetic_order": "ferromagnetic"}, {"method": "PBE+D3", "program": "our DFT code", "values": {"formation energy": -0.213}, "magnetic_order": "ferromagnetic", "vCPU_hours": 3.9, "longest_run": "Our DFT code, PBE+D3 single point (17 atoms, 256 k-points, spin-polarised): 2.5 min on 4 vCPUs (Intel Xeon)"}, {"method": "rev-vdW-DF2", "program": "VASP 6.6.1", "values": {"formation energy": -0.161}, "magnetic_order": "ferromagnetic"}, {"method": "revPBE+D3", "program": "our DFT code", "values": {"formation energy": -0.237}, "magnetic_order": "ferromagnetic", "vCPU_hours": 3.3, "longest_run": "Our DFT code, revPBE+D3 relaxation (68 atoms, 24 k-points, spin-polarised, 4 steps): 2.2 min on 16 vCPUs (Intel Xeon)"}, {"method": "rVV10", "program": "VASP 6.6.1", "values": {"formation energy": -0.084}, "magnetic_order": "ferromagnetic"}, {"method": "vdW-DF-cx", "program": "VASP 6.6.1", "values": {"formation energy": -0.188}, "magnetic_order": "ferromagnetic"}, {"method": "vdW-DF2", "program": "VASP 6.6.1", "values": {"formation energy": 0.019}, "magnetic_order": "antiferromagnetic"}, {"method": "vdW-DF3-opt2", "program": "VASP 6.6.1", "values": {"formation energy": -0.166}, "magnetic_order": "ferromagnetic"}], "meta-GGAs": [{"method": "r²SCAN", "program": "our DFT code", "values": {"formation energy": -0.082, "cohesive energy": 3.1}, "magnetic_order": "antiferromagnetic", "vCPU_hours": 2.1, "longest_run": "Our DFT code, r²SCAN single point with band energies (34 atoms, 128 k-points, bands at 32 k-points, spin-polarised): 65 s on 16 vCPUs (AMD EPYC)"}, {"method": "r²SCAN", "program": "VASP 6.6.1", "values": {"formation energy": -0.078, "cohesive energy": 3.09}, "magnetic_order": "antiferromagnetic"}, {"method": "r²SCAN+D3", "program": "our DFT code", "values": {"formation energy": -0.113}, "magnetic_order": "antiferromagnetic", "vCPU_hours": 2.2, "longest_run": "Our DFT code, r²SCAN+D3 single point (34 atoms, 128 k-points, spin-polarised): 61 s on 16 vCPUs (AMD EPYC)"}, {"method": "r²SCAN+D4", "program": "our DFT code", "values": {"formation energy": -0.096}, "magnetic_order": "antiferromagnetic", "vCPU_hours": 2.5, "longest_run": "Our DFT code, r²SCAN+D4 single point with band energies (34 atoms, 128 k-points, bands at 32 k-points, spin-polarised): 2.6 min on 16 vCPUs (AMD EPYC)"}, {"method": "r²SCAN+rVV10", "program": "our DFT code", "values": {"formation energy": -0.101, "cohesive energy": 3.36}, "magnetic_order": "antiferromagnetic", "vCPU_hours": 2.3, "longest_run": "Our DFT code, r²SCAN+rVV10 single point with band energies (34 atoms, 128 k-points, bands at 32 k-points, spin-polarised): 74 s on 16 vCPUs (AMD EPYC)"}, {"method": "r²SCAN+rVV10, corrected for spin–orbit coupling", "program": "our DFT code", "structure_from": "r²SCAN+rVV10", "spin_orbit_shift_from": {"formation energy": "r²SCAN+rVV10+SOC in our DFT code"}, "values": {"formation energy": -0.098}, "vCPU_hours": 10, "longest_run": "Our DFT code, r²SCAN+rVV10+SOC single point with density of states (34 atoms, 32 k-points, 256-point k-mesh for the density of states): 38 min on 16 vCPUs (AMD EPYC)"}, {"method": "r²SCAN, corrected for spin–orbit coupling", "program": "our DFT code", "structure_from": "r²SCAN", "spin_orbit_shift_from": {"formation energy": "r²SCAN+SOC in our DFT code"}, "values": {"formation energy": -0.079}, "vCPU_hours": 13, "longest_run": "Our DFT code, r²SCAN+SOC single point with density of states (34 atoms, 32 k-points, 256-point k-mesh for the density of states): 47 min on 16 vCPUs (AMD EPYC)"}], "hybrid functionals": [{"method": "HSE06", "program": "our DFT code", "values": {"formation energy": -0.041}, "magnetic_order": "antiferromagnetic", "vCPU_hours": 60, "longest_run": "Our DFT code, HSE06 relaxation (34 atoms, 2×2×2 k-mesh, spin-polarised, 6 steps): 62 min on 32 vCPUs (Intel Xeon)"}, {"method": "HSE06+D3", "program": "our DFT code", "values": {"formation energy": -0.115}, "magnetic_order": "antiferromagnetic", "vCPU_hours": 70, "longest_run": "Our DFT code, HSE06+D3 relaxation (34 atoms, 2×2×2 k-mesh, spin-polarised, 6 steps): 92 min on 32 vCPUs (Intel Xeon)"}, {"method": "HSEsol", "program": "our DFT code", "values": {"formation energy": -0.069}, "magnetic_order": "antiferromagnetic", "vCPU_hours": 31, "longest_run": "Our DFT code, HSEsol relaxation (34 atoms, 2×2×2 k-mesh, spin-polarised, 5 steps): 22 min on 32 vCPUs (AMD EPYC)"}, {"method": "PBE0", "program": "our DFT code", "values": {"formation energy": -0.046}, "magnetic_order": "antiferromagnetic", "vCPU_hours": 41, "longest_run": "Our DFT code, PBE0 relaxation (34 atoms, 2×2×2 k-mesh, spin-polarised, 6 steps): 36 min on 32 vCPUs (AMD EPYC)"}, {"method": "r²SCAN0", "program": "our DFT code", "values": {"formation energy": -0.021}, "magnetic_order": "antiferromagnetic", "vCPU_hours": 44, "longest_run": "Our DFT code, r²SCAN0 relaxation (34 atoms, 2×2×2 k-mesh, spin-polarised, 6 steps): 40 min on 32 vCPUs (AMD EPYC)"}, {"method": "r²SCANh", "program": "our DFT code", "values": {"formation energy": -0.037}, "magnetic_order": "antiferromagnetic", "vCPU_hours": 37, "longest_run": "Our DFT code, r²SCANh relaxation (34 atoms, 2×2×2 k-mesh, spin-polarised, 5 steps): 32 min on 32 vCPUs (Intel Xeon)"}, {"method": "HSE06, corrected for spin–orbit coupling", "program": "our DFT code", "structure_from": "HSE06", "spin_orbit_shift_from": {"formation energy": "r²SCAN+SOC in our DFT code"}, "values": {"formation energy": -0.038}, "vCPU_hours": 14, "longest_run": "Our DFT code, r²SCAN+SOC single point with density of states (34 atoms, 32 k-points, 256-point k-mesh for the density of states): 52 min on 16 vCPUs (AMD EPYC)"}]}, "without_a_value": [{"methods": ["B3LYP in our DFT code"], "why": "It ran, and gave no value of this that we count. Its report says: Elemental Sb couldn't be calculated in B3LYP, so there is no formation energy."}, {"methods": ["optB86b-vdW in VASP"], "why": "It ran, and gave no value of this that we count. Its report says: Elemental Fe couldn't be calculated in optB86b-vdW, so there is no formation energy."}, {"methods": ["LAK in VASP"], "why": "It gave no result. It was stopped before it finished."}, {"methods": ["PBE+U in our DFT code"], "why": "It ran, and gave no value of this that we count."}, {"methods": ["SCAN in VASP"], "why": "Our set-up doesn't run it."}, {"methods": ["OFR2 in VASP"], "why": "It gave no result. The electrons did not reach self-consistency."}]}